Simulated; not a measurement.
{"formula": "Nb5Cu4Si4", "space_group": "I4/m", "property": "surface energy and work function", "of": {"face": "(1 0 0)", "terminations": ["Nb, with Si at 0.60 Å beneath it as cut", "Si, with Cu at 0.23 Å beneath it as cut"]}, "method": {"name": "r²SCAN on a slab", "program": "dft", "known_error": "In our r²SCAN tests, work functions were 0.2 eV too low on average and up to 0.7 (37 faces of 16 crystals), and five elements' mean surface energies within 21% of measurement; compounds' are untested."}, "notes": ["The surface stress is rough: in our test on one face of a metal, it went from 0.8 to 1.9 N/m with the mesh and the thickness.", "The cut breaks 16.4 Cu–Cu (2.61 to 2.67 Å), 16.4 Nb–Nb (2.99 to 3.38 Å), 16.4 Nb–Si (2.65 to 2.69 Å), 5.5 Cu–Si (2.36 Å) and 5.5 Nb–Cu (2.96 Å) bonds per nm², for the two new faces together.", "The slab's two sides differ, so its energy and stress are their means, and any pair of numbers is in the order of the terminations.", "The slab is bare and stoichiometric. A learned potential (PET-OMat) chose its cut and starting positions, from which r²SCAN relaxed it, with its middle held. A reconstruction may have been missed, and no other thickness was tried."], "structure": {"cell": {"a": 10.178, "c": 3.592}, "sites": [["Nb", "2a", 0, 0, 0], ["Nb", "8h", 0.3042, 0.3703, 0], ["Cu", "8h", 0.1035, 0.581, 0], ["Si", "8h", 0.0586, 0.2536, 0]], "relaxed_in": "r²SCAN", "starting_structure": "a measured one from the Crystallography Open Database", "slab": {"atoms": 39, "thickness_A": 15.3, "surface_cell": {"a": 3.59, "b": 10.18, "gamma": 90.0}}}, "values": {"mean_surface_energy_J_per_m2": 2.69, "work_function_eV": [3.98, 4.5], "mean_tensile_surface_stress_averaged_over_directions_N_per_m": 1.7, "outer_atoms_move_out_from_slab_middle_A": [{"Nb": -0.18}, {"Si": -0.13}]}, "ground_state": {"method": "r²SCAN", "program": "dft", "energy_above_hull_meV_per_atom": 0, "magnetic_order": "none"}, "notes_on_the_results": {"notes": ["Another cut of this face gives 2.32 J/m²."]}, "run_times": {"this_property": ["The learned potential PET-OMat, first guess at the structure, which DFT may not use (13 atoms): 9 s on 4 vCPUs (Intel Xeon).", "The learned potential PET-OMat, screening and relaxations of candidate slabs, 3 runs (at most 112 atoms): from 46 s (1 face) to 4.0 min (14 faces) on 16 vCPUs (AMD EPYC), summing to 6.1 min.", "r²SCAN relaxation in a fixed cell, 4 runs (cell with vacuum): from 43 s (39 atoms, 44 k-points, 5 steps) to 91 s (78 atoms, 16 k-points, 6 steps) on 16 vCPUs (AMD EPYC), summing to 4.3 min.", "r²SCAN single point, 7 runs: from 43 s (13 atoms, 1,248 k-points) to 94 s (78 atoms, 36 k-points, cell with vacuum) on 16 vCPUs (AMD EPYC), summing to 7.9 min.", "Together these used 4.9 vCPU-hours.", "These runs were for 4 cuts of its faces together."]}}